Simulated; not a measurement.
{"formula": "CuBi", "space_group": "Pmma", "property": "electric field gradients and quadrupole couplings", "method": {"name": "r²SCAN+rVV10", "program": "dft", "known_error": "In our tests on 74 crystals, 83 quadrupole couplings of various elements lay typically 10% from the measured ones, and within 25% four times in five, though small ones can be far off."}, "notes": ["The gradients are for atoms at rest. Vzz is the tensor's principal value of largest size. A coupling is the size of eQVzz/h, for the isotope's tabulated quadrupole moment Q (Stone, IAEA, INDC(NDS)-0833, 2021, and for Bi arXiv:2503.19488). A site's number counts its element's sites in the structure's order. The gradients are calculated with harder PAW data than usual, which can change the gradients at elements other than Bi by about a tenth.", "Spin–orbit coupling is left out, which can move the gradients at and beside Bi. In our tests it moved some heavy elements' by next to nothing, and Bi's in Bi₂Se₃ by over half.", "The remaining notes are on the crystal's structure and ground state.", "The measured crystal that matches it was made under high pressure, and may be only metastable at normal pressure."], "caution": "Some of these results are doubtful; see the notes after them.", "values": {"sites": {"Cu1": {"Vzz_1e21_V_per_m2": 3.67, "asymmetry": 0.17, "isotope": "63Cu", "quadrupole_coupling_size_MHz": 19.5, "highest_NQR_line_MHz": 9.81}, "Cu2": {"Vzz_1e21_V_per_m2": -2.73, "asymmetry": 0.21, "isotope": "63Cu", "quadrupole_coupling_size_MHz": 14.5, "highest_NQR_line_MHz": 7.32}, "Bi1": {"Vzz_1e21_V_per_m2": 11.8, "asymmetry": 0.2, "Vzz_axis": "along a", "isotope": "209Bi", "quadrupole_coupling_size_MHz": 121, "highest_NQR_line_MHz": 20.0}, "Bi2": {"Vzz_1e21_V_per_m2": -52.5, "asymmetry": 0.15, "Vzz_axis": "along c (towards a neighbouring Cu)", "isotope": "209Bi", "quadrupole_coupling_size_MHz": 536, "highest_NQR_line_MHz": 89.1}}}, "structure": {"cell": {"a": 5.12, "b": 4.217, "c": 8.024}, "sites": [["Cu", "2a", 0, 0, 0], ["Cu", "2f", 0.25, 0.5, 0.0784], ["Bi", "2e", 0.25, 0, 0.3115], ["Bi", "2f", 0.25, 0.5, 0.7459]], "relaxed_in": "r²SCAN+rVV10", "starting_structure": "a measured one from the Crystallography Open Database"}, "ground_state": {"method": "r²SCAN+rVV10", "program": "dft", "energy_above_hull_meV_per_atom": 78, "magnetic_order": "none"}, "notes_on_the_results": {"notes": ["At Bi1, a coarser mesh of k-points changes the gradient by 5%.", "By Löwdin's projections, Bi1's p orbital along the axis of Vzz holds 1.05 electrons, and the two across it 1.16 each on average; Bi2's p orbital along the axis of Vzz holds 1.29 electrons, and the two across it 1.01 each on average. These counts move charge from anions to cations, so they compare only between sites with like neighbours, and to about 0.03 electron. In our tests such counts followed large changes of a gradient, but not always those of about 10%.", "At Cu1 and Cu2, a coarser mesh of k-points may change the gradient by up to a quarter, or by 0.04 × 10²¹ V/m² where it is small.", "The remaining notes are on the crystal's structure and ground state.", "Learned potentials relaxed some other structures of this formula and put them higher, and DFT didn't calculate them, so one may still be lower."]}, "run_times": {"this_property": ["r²SCAN+rVV10 single point with electric field gradients, 2 runs (8 atoms, 800 eV cutoff): 31 s (1,080 k-points) and 40 s (2,352 k-points) on 16 vCPUs (AMD EPYC).", "r²SCAN+rVV10 single point (8 atoms, 480 k-points): 33 s on 4 vCPUs (AMD EPYC).", "Together these used 21 vCPU-minutes."]}}